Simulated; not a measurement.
{"formula": "C3H5F6FeN4O3P", "space_group": "P-1", "property": "relaxed structure and formation energy", "method": {"name": "r²SCAN+rVV10", "program": "dft", "known_error": "On molecular and organic crystals with hydrogen in our tests, none with a Hubbard U, it put 14 formation energies 0.1 eV per atom below their measured enthalpies, and made volumes 5% too small, on average. Its competing phases and elements may have used any of our builds. Put on one zero, their energies agreed within 0.13 meV per atom in nine of ten, but about one magnetic run in fifty ended in another state."}, "notes": ["The hull is built from a list of measured and predicted phases of these elements, in the same method. Most of those were relaxed by a learned potential and then loosely by DFT, which in a few left the potential's cell as it was.", "In our tests the cohesive energies of 22 transition metals missed by 0.4 eV per atom on average, and a compound carries its elements' errors in proportion.", "The formation energy leaves out zero-point energy, which matters with so much hydrogen.", "The cohesive energy is relative to free atoms, and not to free molecules.", "An organic compound can lie far above the hull and still keep, since its bonds change only over high barriers.", "The groups are judged by their atoms' distances, and leave out bonds to metals.", "A label such as C1 counts that element's sites, in the structure's order.", "Our list of phases has no other structure of this formula, so none was compared.", "In a crystal of molecules, the gap in r²SCAN+rVV10 was typically 35 to 45% narrower than by G₀W₀ in our tests."], "structure": {"cell": {"a": 7.257, "b": 7.366, "c": 11.902, "alpha": 73.33, "beta": 88.37, "gamma": 61.12}, "sites": [["Fe", "2i", 0.2123, 0.4957, 0.7184], ["C", "2i", 0.3024, 0.3022, 0.9885], ["C", "2i", 0.3609, 0.2199, 0.1149], ["C", "2i", 0.4626, 0.3345, 0.1554], ["P", "1a", 0, 0, 0], ["P", "1f", 0.5, 0, 0.5], ["O", "2i", 0.0222, 0.3224, 0.6137], ["O", "2i", 0.0382, 0.0497, 0.3524], ["O", "2i", 0.4074, 0.596, 0.376], ["N", "2i", 0.0606, 0.7652, 0.6856], ["N", "2i", 0.0968, 0.3839, 0.6653], ["N", "2i", 0.2613, 0.3728, 0.8874], ["N", "2i", 0.4471, 0.4319, 0.6713], ["H", "2i", 0.2173, 0.2422, 0.1553], ["H", "2i", 0.3513, 0.5086, 0.1345], ["H", "2i", 0.3963, 0.6886, 0.8872], ["H", "2i", 0.4698, 0.0442, 0.138], ["H", "2i", 0.5083, 0.2618, 0.2506], ["F", "2i", 0.0171, 0.1185, 0.8661], ["F", "2i", 0.0588, 0.7827, 0.9652], ["F", "2i", 0.2498, 0.9081, 0.037], ["F", "2i", 0.2971, 0.2383, 0.4384], ["F", "2i", 0.3432, 0.9048, 0.5482], ["F", "2i", 0.5006, 0.9384, 0.3799]], "relaxed_in": "r²SCAN+rVV10", "before_relaxation": {"source": "a measured one from the Crystallography Open Database", "space_group": "P-1", "cell": {"a": 7.472, "b": 7.539, "c": 12.357, "alpha": 73.44, "beta": 89.41, "gamma": 61.11}, "sites": [["Fe", "2i", 0.2192, 0.4893, 0.7216], ["C", "2i", 0.3028, 0.309, 0.9875], ["C", "2i", 0.3493, 0.2308, 0.1117], ["C", "2i", 0.4566, 0.33, 0.1541], ["P", "1a", 0, 0, 0], ["P", "1f", 0.5, 0, 0.5], ["O", "2i", 0.0164, 0.3303, 0.6176], ["O", "2i", 0.0213, 0.0574, 0.358], ["O", "2i", 0.409, 0.6079, 0.3726], ["N", "2i", 0.0717, 0.7615, 0.6844], ["N", "2i", 0.0965, 0.3823, 0.6692], ["N", "2i", 0.2685, 0.3719, 0.8903], ["N", "2i", 0.4523, 0.4189, 0.6755], ["H", "2i", 0.2192, 0.2656, 0.1442], ["H", "2i", 0.368, 0.4859, 0.1278], ["H", "2i", 0.4122, 0.7089, 0.8758], ["H", "2i", 0.4391, 0.0733, 0.138], ["H", "2i", 0.4835, 0.2772, 0.2378], ["F", "2i", 0.014, 0.1205, 0.8745], ["F", "2i", 0.0554, 0.794, 0.9637], ["F", "2i", 0.2403, 0.9092, 0.0374], ["F", "2i", 0.2994, 0.2289, 0.4436], ["F", "2i", 0.3574, 0.9001, 0.5488], ["F", "2i", 0.4921, 0.9474, 0.3843]]}}, "values": {"formation_energy_eV_per_atom": -0.99, "energy_above_hull_meV_per_atom": 424, "cohesive_energy_eV_per_atom": 4.31, "band_gap_eV": 2.32, "gap_is_direct": true, "least_direct_gap_eV": 2.32, "density_g_per_cm3": 2.17, "volume_Å3_per_atom": 11.5, "magnetic_order": "none", "covalent_groups_of_non_metals_per_formula_unit": {"C3H5N": 1, "PF6": 1, "NO": 3}, "dimensions_of_bonding": 0, "is_polar": false, "nearest_neighbours_Å": {"C–H": 1.09, "O–N": 1.14, "C–N": 1.15, "P–F": 1.62, "Fe–N": 1.66}, "neighbours": {"Fe": "4 N (1 at 1.66, 2 at 1.67 and 1 at 1.92 Å) [FeN₄ tetrahedron, uneven bonds]", "C1": "1 N at 1.15 Å and 1 C at 1.44 Å (N–C–C 177°)", "C2": "2 H at 1.09 Å (107° apart) and 2 C at 1.44 and 1.53 Å (C–C–C 111°)", "C3": "3 H at 1.09 Å and 1 C at 1.53 Å", "P1 and P2": "6 F at 1.62 Å", "O1, O2 and O3": "1 N at 1.14 Å", "N1, N2 and N4": "1 O at 1.14 Å and 1 Fe at 1.66 to 1.67 Å (O–N–Fe 170 to 171°)", "N3": "1 C at 1.15 Å and 1 Fe at 1.92 Å (C–N–Fe 175°)", "H1, H2, H3, H4 and H5": "1 C at 1.09 Å", "F1, F2, F3, F4, F5 and F6": "1 P at 1.62 Å"}, "lowest_mixture_of_other_formulas": [{"formula": "PNH3F5", "space_group": "P2_1/c", "share_of_atoms": 0.285, "formation_energy_eV_per_atom": -1.989, "structure_is_from": "the Materials Project"}, {"formula": "NH4FeF4", "space_group": "P4_2/mbc", "share_of_atoms": 0.18, "formation_energy_eV_per_atom": -1.662, "structure_is_by_analogy": true}, {"formula": "NH4Fe(PO4)F", "space_group": "Pna2_1", "share_of_atoms": 0.18, "formation_energy_eV_per_atom": -1.59}, {"formula": "N2", "space_group": "P4_2/mnm", "share_of_atoms": 0.112, "formation_energy_eV_per_atom": -0.047, "structure_is_from": "the Materials Project"}, {"formula": "CO2", "space_group": "Pa-3", "share_of_atoms": 0.106, "formation_energy_eV_per_atom": -1.384, "structure_is_from": "the Materials Project"}, {"formula": "C", "share_of_atoms": 0.095}, {"formula": "FeF3", "space_group": "R-3c", "share_of_atoms": 0.042, "formation_energy_eV_per_atom": -2.641, "structure_is_from": "the Materials Project"}], "energy_above_that_mixture_meV_per_atom": 424}, "measured": ["Measured at 173 K: a = 7.472 Å, b = 7.539 Å, c = 12.357 Å, α = 73.44°, β = 89.41° and γ = 61.11° (Hayton et al., Journal of the American Chemical Society, 2003; COD 4114281). The relaxed volume is 8.4% smaller. In the measured cell, the relaxed fractional coordinates put every atom but H within 0.14 Å of its measured place, and every H within 0.25 Å. A measured place of H is often rough, above all where it was found with X-rays, which hardly see H and put it too near the atom that it is bonded to.", "Measured: volume 12.55 Å³/atom (173 K, diffraction)."], "notes_on_the_results": {"notes": ["DFT reaches this structure both by itself and after a learned potential has taken the relaxation's first steps. No distortion of lower symmetry was looked for, except any that an order of spins or orbitals brings, so the crystal may be unstable against one.", "Its volume ends 8% smaller than in the measured structure from which it began. The calculation leaves out thermal and zero-point expansion.", "The strongest bonds, judged by their lengths, form separate FeC₃O₃N₄H₅ and PF₆ groups, and the shortest contact between those is H–F at 2.36 Å. Between atoms other than H it is N–F at 2.81 Å.", "The formation energy is relative to ferromagnetic bcc Fe, graphite, black P (measured enthalpies usually start from red P or else from white P, which lies higher), O₂ molecules, N₂ molecules, H₂ molecules and F₂ molecules.", "The relaxed crystal is itself among the listed phases, and the Materials Project or the COD lists a sample in its space group.", "No lower state came from starting with parallel or opposed spins.", "The band gap is direct, at the zone-boundary point k = (0.5, 0.5, 0.5). The conduction bands are as low at a point near k = (0.33, 0.61, 0), to within 0.01 eV. Here k is in the reciprocal axes of the conventional cell."]}, "run_times": {"relaxation_and_ground_state": ["The learned potential PET-OMat, first guess at the structure, which DFT may not use (46 atoms): 26 s on 4 vCPUs (Intel Xeon).", "r²SCAN+rVV10 single point, 8 runs: from 15 s (46 atoms, 18 k-points, light settings) to 60 s (92 atoms, 16 k-points, spin-polarised, light settings) on 16 vCPUs (Intel Xeon), summing to 5.6 min.", "r²SCAN+rVV10 relaxation, 9 runs: from 16 s (46 atoms, 18 k-points, 2 steps) to 5.6 min (92 atoms, 12 k-points, spin-polarised, 16 steps) on 16 vCPUs (Intel Xeon), summing to 22 min.", "r²SCAN+rVV10 single point with band energies, 2 runs (46 atoms, 18 k-points): 41 s (bands at 90 k-points) and 50 s (bands at 83 k-points) on 16 vCPUs (Intel Xeon).", "Together these used 7.8 vCPU-hours."]}}